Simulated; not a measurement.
{"formula": "HoRh2", "space_group": "Fd-3m", "property": "relaxed structure and ground state", "method": {"name": "PBE", "program": "VASP 6.6.1", "in_general": "The crystal is relaxed with density functional theory in VASP, a plane-wave PAW code, using PBE, a GGA functional, with spin. DFT starts from a learned potential's guess (PET-MAD or PET-OMat) where that lies near the starting structure, and from the starting structure too where the guess goes far. A few collinear magnetic orders are tried wherever a moment survives, and the relaxation keeps the starting symmetry unless such an order lowers it. All this is at 0 K, for perfectly ordered crystals, without zero-point energy, spin–orbit coupling, a Hubbard U or long-range dispersion forces. VASP gives the energies, forces and stresses, and our own optimiser moves the atoms and the cell, with the stress corrected for the finite cutoff.", "caveats": ["Holding 4f in the core can leave false steps in formation energy against La and Lu, which keep it in the valence. We haven't measured them in PBE. A frozen 4f shell overstates the lanthanides' contraction. In our r²SCAN tests against measured cells, insulators' volumes were typically 2% too large with Pr or Nd and 1 to 2% too small with Dy to Tm, against 0.5% too large with Y, La or Lu.", "Our PAW files hold the 4f electrons of Ho in the core, as those of a trivalent ion, so its 4f moments and levels are left out unless a method treats that shell by name."]}, "notes": ["Ho is calculated as trivalent, with its 4f electrons held in the core, so their moment and levels are left out.", "Holding 4f in the core can leave false steps in formation energy against La and Lu, which keep it in the valence. We haven't measured them in PBE. A frozen 4f shell overstates the lanthanides' contraction. In our r²SCAN tests against measured cells, insulators' volumes were typically 2% too large with Pr or Nd and 1 to 2% too small with Dy to Tm, against 0.5% too large with Y, La or Lu."], "values": {"volume_Å3_per_atom": 17.72, "density_g_per_cm3": 11.58, "formation_energy_eV_per_atom": -0.748, "band_gap_eV": 0.0, "magnetic_order_without_4f_moments": "none"}, "structure": {"origin_choice": 2, "cell": {"a": 7.52}, "sites": [["Ho", "8a", 0.125, 0.125, 0.125], ["Rh", "16d", 0.5, 0.5, 0.5]], "relaxed_in": "PBE", "starting_structure": "a measured one from the Crystallography Open Database", "before_relaxation": {"space_group": "Fd-3m", "origin_choice": 2, "cell": {"a": 7.425}, "sites": [["Ho", "8a", 0.125, 0.125, 0.125], ["Rh", "16d", 0.5, 0.5, 0.5]]}}, "measured": ["Measured at an unlisted temperature: a = 7.425 Å (Loebich and Raub, Journal of the Less-Common Metals 46, 1, 1976; COD 1522391). The relaxed volume is 3.9% larger."], "notes_on_the_results": {"notes": ["Relaxed HoRh₂: space group Fd-3m, 6 atoms in the primitive cell, 17.72 Å³ per atom, 11.58 g/cm³", "Neighbours: Ho has 12 Rh at 3.12 Å and 4 Ho at 3.26 Å. Rh has 6 Rh at 2.66 Å and 6 Ho at 3.12 Å [icosahedron].", "Formation energy: −0.748 eV per atom, from hcp Ho (space group P6_3/mmc) and fcc Rh (space group Fm-3m).", "Magnetism: no moments. No lower state came from starting with parallel spins. Ho's 4f moment is left out, since its 4f electrons are held in the core.", "Band gap (PBE): none, so it is a metal. The density of states at the Fermi level, averaged over about 0.1 eV, is 0.53 per eV per atom."]}, "run_times": {"this_calculation": ["VASP, PBE single point, 4 runs (6 atoms): from 21 s (432 k-points) to 38 s (6×6×6 k-mesh, spin-polarised, light settings) on 16 vCPUs (AMD EPYC), summing to 1.8 min.", "The learned potential PET-OMat, finite-difference Hessian to precondition DFT's relaxation (6 atoms): 9 s on 4 vCPUs (AMD EPYC).", "VASP, PBE relaxation (6 atoms, 6×6×6 k-mesh, 2 steps): 34 s on 16 vCPUs (AMD EPYC).", "VASP, PBE single point with band energies (6 atoms, 432 k-points, bands at 45 k-points): 32 s on 16 vCPUs (Intel Xeon).", "Together these used 47 vCPU-minutes."]}}